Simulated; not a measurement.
{"formula": "Ag2CdSnTe4", "space_group": "I-42m", "property": "Seebeck coefficient against doping and temperature", "of": {"carriers": "holes"}, "method": {"name": "Boltzmann equation at a constant relaxation time, on HSE06's bands with spin–orbit coupling, as our own script fitted them to its levels and r²SCAN's", "program": "The DFT code and BoltzTraP2 26.3.1", "known_error": "In our tests on five undoped semimetals at 300 K, it had the wrong sign in two, and missed the measured coefficients by 8 to 79 μV/K, while it gave another, Fe₂VAl, a false gap of about 1 eV. In later tests with the DFT code on ScAs and WSi₂, whose bands overlap by over 1 eV, it had the right signs, and missed their small coefficients by up to 7 μV/K. In our tests on 16 doped crystals with gaps under 1 eV in r²SCAN, it missed 66 measured coefficients by 20 μV/K in the median, and nine in ten by under 70."}, "notes": ["BoltzTraP2 interpolated the bands from 128 k-points that symmetry leaves distinct, and misses further points near the edges by about 2 meV.", "The undoped values hang on the gap, and the coefficient above all on the assumption that electrons and holes have the same relaxation time. At 300 K they hold only for a perfect crystal, since a real one's defects can outnumber so few carriers.", "Each mass is that of one parabolic band with as many holes and the same conductivity or Seebeck coefficient. Those are of the holes alone, and count the undoped crystal's own among them.", "The values without an axis are for grains of all orientations side by side.", "While one sign of carrier conducts, the coefficient depends on how the relaxation time changes with energy, and not on its length. The second set of values has scattering in proportion to the density of states, which in doped crystals missed measurements by more, nearly always falling short, and sometimes had the wrong sign.", "Doping only moves the Fermi level in the static crystal's bands, which is crude at 10²¹ per cm³. Phonon drag and polarons are left out, and whether the crystal can be so doped or so heated isn't calculated.", "The remaining notes are on the crystal's structure and ground state.", "r²SCAN+rVV10 puts Cu's and Ag's filled d levels too high, so such a compound's gap is typically 0.6 to 1.1 eV too narrow, and can close.", "With spin–orbit coupling a gap in r²SCAN+rVV10 is usually too narrow, so it needn't be nearer the real one than the gap without."], "caution": "Some of these results are doubtful; see the notes after them.", "values": {"net_doping_per_cm3": [1e+18, 1e+19, 1e+20, 1e+21], "seebeck_coefficient_microvolt_per_K": {"300 K": [401, 223, 94, 29], "600 K": [401, 332, 163, 59], "900 K": [-51, 332, 215, 87]}, "seebeck_coefficient_with_scattering_by_density_of_states_microvolt_per_K": {"300 K": [283, 126, 52, 4], "600 K": [-207, 214, 98, 8], "900 K": [-231, -81, 128, 17]}, "seebeck_coefficient_by_axis_microvolt_per_K": {"a": {"300 K": [397, 222, 94, 29], "600 K": [400, 332, 163, 62], "900 K": [-61, 330, 216, 92]}, "c": {"300 K": [409, 226, 95, 27], "600 K": [404, 334, 163, 54], "900 K": [-32, 335, 213, 77]}}, "conductivity_over_relaxation_time_1e18_per_ohm_m_s": {"300 K": [0.067, 0.63, 5.5, 42], "600 K": [0.066, 0.57, 5.3, 41], "900 K": [0.3, 0.58, 5.0, 40]}, "conductivity_over_relaxation_time_by_axis_1e18_per_ohm_m_s": {"a": {"300 K": [0.068, 0.63, 5.5, 42], "600 K": [0.066, 0.57, 5.3, 42], "900 K": [0.31, 0.58, 5.0, 40]}, "c": {"300 K": [0.065, 0.62, 5.6, 43], "600 K": [0.066, 0.57, 5.4, 41], "900 K": [0.29, 0.58, 5.1, 39]}}, "undoped_seebeck_coefficient_microvolt_per_K": {"300 K": -456, "600 K": -232, "900 K": -148}, "undoped_seebeck_coefficient_with_scattering_by_density_of_states_microvolt_per_K": {"300 K": -642, "600 K": -322, "900 K": -218}, "undoped_seebeck_coefficient_by_axis_microvolt_per_K": {"a": {"300 K": -452, "600 K": -234, "900 K": -158}, "c": {"300 K": -464, "600 K": -228, "900 K": -128}}, "undoped_conductivity_over_relaxation_time_1e18_per_ohm_m_s": {"300 K": 0.00045, "600 K": 0.053, "900 K": 0.34}, "undoped_conductivity_over_relaxation_time_by_axis_1e18_per_ohm_m_s": {"a": {"300 K": 0.00045, "600 K": 0.053, "900 K": 0.34}, "c": {"300 K": 0.00045, "600 K": 0.053, "900 K": 0.32}}, "undoped_carriers_of_each_sign_per_cm3": {"300 K": 1000000000000000.0, "600 K": 1.7e+17, "900 K": 1.6e+18}, "fermi_level_below_the_valence_band_top_eV": {"300 K": [-0.05, 0.02, 0.13, 0.44], "600 K": [-0.17, -0.04, 0.11, 0.43], "900 K": [-0.26, -0.13, 0.07, 0.41]}, "conductivity_mass_in_electron_masses": {"300 K": [0.42, 0.45, 0.51, 0.67], "600 K": [0.49, 0.5, 0.53, 0.68], "900 K": [0.54, 0.54, 0.56, 0.71]}, "seebeck_mass_in_electron_masses": {"300 K": [0.49, 0.54, 0.72, 0.96], "600 K": [0.65, 0.67, 0.74, 1.0], "900 K": [0.74, 0.75, 0.79, 1.0]}, "highest_power_factor_over_relaxation_time_1e10_W_per_m_K2_s": {"300 K": 4.9, "600 K": 15, "900 K": 30}, "doping_at_that_power_factor_per_cm3": {"300 K": 1e+20, "600 K": 2e+20, "900 K": 1e+21}, "seebeck_coefficient_at_that_power_factor_microvolt_per_K": {"300 K": 94, "600 K": 121, "900 K": 87}, "with_a_coefficient_of_at_least_100_microvolt_per_K": {"highest_power_factor_over_relaxation_time_1e10_W_per_m_K2_s": {"300 K": 4.9, "900 K": 30}, "doping_at_that_power_factor_per_cm3": {"300 K": 9e+19, "900 K": 7e+20}, "seebeck_coefficient_at_that_power_factor_microvolt_per_K": {"300 K": 101, "900 K": 102}}, "gap_of_these_bands_eV": 0.38}, "structure": {"cell": {"a": 6.414, "c": 12.947}, "sites": [["Ag", "4d", 0, 0.5, 0.25], ["Cd", "2a", 0, 0, 0], ["Sn", "2b", 0, 0, 0.5], ["Te", "8i", 0.2458, 0.2458, 0.3713]], "relaxed_in": "r²SCAN+rVV10", "starting_structure": "a calculated one, made by putting other elements into a structure from the Materials Project or the Crystallography Open Database and relaxing it with the learned potential PET-OMat"}, "ground_state": {"method": "r²SCAN+rVV10", "program": "dft", "energy_above_hull_meV_per_atom": 26, "magnetic_order": "none"}, "notes_on_the_results": {"notes": ["The bands are r²SCAN's, corrected by a fit to HSE06's own levels at 59 k-points. Near the edges the fit misses a point that is left out of it by about 28 meV, on average.", "The bands have a gap of 0.38 eV, against a gap of 0.02 eV in r²SCAN with spin–orbit coupling.", "Within 0.3 eV of their top, the valence bands have maxima at Γ (one valley) and at Γ (one valley, 0.06 eV lower).", "The undoped crystal's own electrons and holes change the coefficient by 10 μV/K or more up to 10¹⁸ per cm³ at 600 K and up to 10¹⁹ at 900 K, and the second set's often at heavier doping and lower temperature too. Those values, of which some even have their sign reversed, hang on the gap, and on giving electrons and holes the same relaxation time.", "The highest power factor is sought among the dopings of 10¹⁷ to 10²¹ per cm³ that give the coefficient the carriers' own sign, and leave the Fermi level within 0.5 eV of the gap. At 900 K it is still rising at one of those limits. At 300 and 900 K its coefficient is under 100 μV/K in size, so the carriers' own conduction of heat would leave a poor thermoelectric."]}, "run_times": {"this_property": ["r²SCAN single point, 2 runs (8 atoms): 7 s (32 k-points) and 7 s (147 k-points) on 4 vCPUs.", "r²SCAN single point with band energies, 3 runs (8 atoms, 5×5×5 k-mesh): from 11 s (bands at 3 k-points) to 16 s (bands at 61 k-points) on 4 vCPUs, summing to 40 s.", "r²SCAN+SOC single point with band energies, 5 runs (8 atoms, 75 k-points): from 21 s (bands at 20 k-points) to 44 s (bands at 77 k-points) on 16 vCPUs, summing to 2.5 min.", "r²SCAN+SOC single point with band energies (8 atoms, 75 k-points, bands at 5 k-points): 61 s on 4 vCPUs (Intel Xeon Platinum 8488C).", "Gaussian-process model of a hybrid's correction to the bands, 5 runs: 1 to 2 s each on 4 vCPUs, summing to 9 s.", "HSE06+SOC single point with band energies, 4 runs (8 atoms, 16 k-points, light settings): from 2.6 min (bands at 12 k-points) to 5.8 min (bands at 18 k-points) on 16 vCPUs, summing to 15 min.", "BoltzTraP2, band interpolation and Boltzmann transport (8 atoms, 8 bands, 128 irreducible k-points): 7 s on 4 vCPUs (AMD EPYC).", "BoltzTraP2, band interpolation and search for valleys (8 atoms, 8 bands, 128 irreducible k-points): 8 s on 4 vCPUs (AMD EPYC).", "Together these used 4.9 vCPU-hours."]}}